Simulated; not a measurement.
{"formula": "Sb17S27", "space_group": "P1", "property": "Bader charges", "method": {"name": "r²SCAN+rVV10, with Bader's analysis of the density", "program": "our DFT code", "known_error": "In our tests on over 100 crystals, our DFT code's and VASP's mean charges of an element differed by 0.01 e in the median, and by about 0.3 e at most, in perchlorates, where our DFT code's match a calculation with all the electrons."}, "notes": ["Sites are numbered by element in the order of the structure's list, and are given only where an element's atoms differ by 0.05 e or more.", "A Bader charge is not an oxidation state: in a salt it's usually smaller, and in an alloy it also counts how the atoms share the space.", "Our own script averages the atoms' charges, and gives any maximum of the density on a bond between two like atoms of a non-metal or metalloid to those atoms.", "Electrons between the atoms, as in an electride, count as an atom's unless the density has a maximum there.", "The values leave out spin–orbit coupling."], "structure": {"cell": {"a": 8.714, "b": 8.758, "c": 15.142, "alpha": 95.18, "beta": 102.33, "gamma": 96.33}, "sites": [["Sb", "1a", 0, 0, 0], ["Sb", "1a", 0.0079, 0.8256, 0.2786], ["Sb", "1a", 0.0181, 0.427, 0.1548], ["Sb", "1a", -0.0015, 0.566, 0.8655], ["Sb", "1a", 0.1026, 0.2804, 0.457], ["Sb", "1a", 0.2886, 0.5041, 0.6746], ["Sb", "1a", 0.3349, 0.7787, 0.1333], ["Sb", "1a", 0.3477, 0.1985, 0.2673], ["Sb", "1a", 0.331, 0.9331, 0.8606], ["Sb", "1a", 0.3481, 0.353, 0.0025], ["Sb", "1a", 0.4169, 0.6331, 0.4536], ["Sb", "1a", 0.6112, 0.8445, 0.689], ["Sb", "1a", 0.6653, 0.1069, 0.1412], ["Sb", "1a", 0.6703, 0.6763, 0.0021], ["Sb", "1a", 0.6863, 0.2531, 0.8774], ["Sb", "1a", 0.7891, 0.9114, 0.4899], ["Sb", "1a", 0.9566, 0.1824, 0.6911], ["S", "1a", 0.0039, 0.5489, 0.3048], ["S", "1a", 0.0115, 0.3081, 0.9272], ["S", "1a", 0.0347, 0.9091, 0.8431], ["S", "1a", 0.0526, 0.9258, 0.4415], ["S", "1a", 0.1369, 0.5616, 0.5277], ["S", "1a", 0.2299, 0.2186, 0.6091], ["S", "1a", 0.3063, 0.8853, 0.2945], ["S", "1a", 0.3179, 0.4695, 0.1876], ["S", "1a", 0.309, 0.8497, 0.6997], ["S", "1a", 0.3368, 0.0435, 0.0715], ["S", "1a", 0.3576, 0.619, 0.9455], ["S", "1a", 0.3692, 0.2243, 0.8411], ["S", "1a", 0.3892, 0.2961, 0.4291], ["S", "1a", 0.5079, 0.9179, 0.5329], ["S", "1a", 0.5482, 0.5579, 0.6036], ["S", "1a", 0.6369, 0.2082, 0.2934], ["S", "1a", 0.6389, 0.8239, 0.1736], ["S", "1a", 0.6488, 0.4103, 0.0675], ["S", "1a", 0.6642, 0.1723, 0.7146], ["S", "1a", 0.6759, 0.6835, 0.3907], ["S", "1a", 0.695, 0.9538, 0.9384], ["S", "1a", 0.6938, 0.5434, 0.8413], ["S", "1a", 0.8123, 0.197, 0.5274], ["S", "1a", 0.9023, 0.8563, 0.6363], ["S", "1a", 0.979, 0.1568, 0.2011], ["S", "1a", 0.9928, 0.7371, 0.0618], ["S", "1a", 0.975, 0.4852, 0.7017]], "relaxed_in": "r²SCAN+rVV10", "starting_structure": "a calculated one from the Alexandria database"}, "values": {"mean_charges_e": {"Sb": 1.28, "S": -0.81}, "charges_of_unlike_sites_e": {"Sb1": 1.24, "Sb2": 1.24, "Sb3": 1.21, "Sb4": 1.25, "Sb5": 1.26, "Sb6": 1.25, "Sb7": 1.26, "Sb8": 1.27, "Sb9": 1.23, "Sb10": 1.26, "Sb11": 1.28, "Sb12": 1.27, "Sb13": 1.26, "Sb14": 1.32, "Sb15": 1.28, "Sb16": 1.62, "Sb17": 1.29, "S1": -0.79, "S2": -0.92, "S3": -0.81, "S4": -0.77, "S5": -0.77, "S6": -0.78, "S7": -0.79, "S8": -0.83, "S9": -0.8, "S10": -0.93, "S11": -0.87, "S12": -0.81, "S13": -0.78, "S14": -0.75, "S15": -0.79, "S16": -0.77, "S17": -0.8, "S18": -0.87, "S19": -0.79, "S20": -0.69, "S21": -0.88, "S22": -0.8, "S23": -0.68, "S24": -0.74, "S25": -0.86, "S26": -0.9, "S27": -0.79}, "mean_basin_volumes_Å3": {"Sb": 21.4, "S": 27.7}}, "ground_state": {"method": "r²SCAN+rVV10", "program": "our DFT code", "energy_above_hull_meV_per_atom": 68, "magnetic_order": "none"}, "notes_on_the_results": {"notes": ["The remaining notes are on the crystal's structure and ground state.", "The ground state's Fermi level lies about 0.2 eV below a gap of about 0.4 eV, with 1 hole between them for every 44 atoms."]}, "run_times": {"this_property": ["Our DFT code, r²SCAN+rVV10 single point with Bader charges (44 atoms, 90 k-points): 4.1 min on 16 vCPUs (AMD EPYC)."]}}